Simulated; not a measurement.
{"formula": "ZnIr2Se4", "space_group": "Fd-3m", "property": "refractive index and optical absorption", "method": {"name": "r²SCAN by independent particles, moved to HSE06's gap, without excitons, local fields, phonons or spin–orbit coupling", "program": "dft", "known_error": "In our tests on 54 crystals with direct gaps over 1.2 eV, it missed the refractive index measured below the gap by 3% on average, while Abbe numbers were about a quarter too high, and absorption near the edge was often only half the measured."}, "notes": ["If p, d or f levels of Ir form a band edge, spin–orbit coupling mixes them, which can brighten a weak or forbidden transition, though not one that parity forbids.", "The onsets share the error of HSE06's gap. In our tests on nine compounds of Pd, Pt or Ir without moments, none an oxide, fluoride or chloride, HSE06 missed the measured gap by 0.3 eV on average, either way.", "Coordinates of k are in the reciprocal axes of the conventional cell."], "caution": "Some of these results are doubtful; see the notes after them.", "values": {"refractive_index_at_long_wavelengths": 3.3, "electronic_permittivity": 10.9, "refractive_index_at_589_nm": 4.19, "abbe_number": null, "onset_of_direct_absorption_at_1_per_μm_eV": 1.81, "onset_above_band_gap_eV": 0.18, "onset_of_direct_absorption_at_10_per_μm_eV": 2.15, "direct_absorption_at_589_nm_per_μm": 7.1, "efficiency_of_an_ideal_solar_cell_0.5_μm_thick_by_direct_absorption_percent": 24.5}, "structure": {"origin_choice": 2, "cell": {"a": 10.5}, "sites": [["Zn", "8a", 0.125, 0.125, 0.125], ["Ir", "16d", 0.5, 0.5, 0.5], ["Se", "32e", 0.2632, 0.2632, 0.2632]], "relaxed_in": "r²SCAN", "starting_structure": "a calculated one from the Open Quantum Materials Database"}, "ground_state": {"method": "r²SCAN", "program": "dft", "energy_above_hull_meV_per_atom": 25, "magnetic_order": "none"}, "notes_on_the_results": {"notes": ["Every transition is moved up by 0.76 eV, which makes the least direct gap 1.69 eV, as in HSE06. The band gap in HSE06 is 1.64 eV, and without phonons nothing is absorbed between the two.", "The transition across r²SCAN's least direct gap, at a point near k = (0.91, 0, 0), is weak: its Kane energy 2|p|²/m is 0.11 eV, as a mean over polarisations. That is summed over the 2 transitions within about 0.03 eV of the lowest. The first transition at that point whose mean Kane energy is 1 eV or more lies 0.44 eV higher.", "Up to 9 eV, the mean ε₂, smoothed by 0.1 eV, has peaks of 14 at 3.9 eV, 13 at 6.0 eV and 7.9 at 8.2 eV.", "Light of 589 nm lies above the direct gap, so the index there is the real part of a complex one, which we haven't tested and which can change fast with the wavelength. The index rises by 0.0271 from 656 to 486 nm, for an Abbe number of 117.8, which doesn't count, since the crystal absorbs at or near those wavelengths.", "Sunlight (AM1.5G) offers 24.4 mA/cm² above the band gap of 1.64 eV, of which a film 500 nm thick on a mirror, with no reflection at its front, absorbs 20.0 by direct transitions. With only the radiative loss of a perfect absorber with that gap, a film's efficiency would be 24.5%.", "Spin–orbit coupling, which is left out, narrows the least direct gap by 0.05 eV, and may move the onsets by as much.", "The remaining notes are on the crystal's structure and ground state.", "At its size, the gap in r²SCAN is typically 20 to 40% too narrow, by our tests, and can be under half the real one."]}, "run_times": {"this_property": ["HSE06 single point with band energies (14 atoms, 4×4×4 k-mesh, bands at 2 k-points): 33 s on 16 vCPUs (AMD EPYC).", "r²SCAN single point with independent-particle optics (14 atoms, 5×5×5 k-mesh, 186 bands, k·p interpolation between the k-points): 58 s on 4 vCPUs (AMD EPYC).", "r²SCAN single point with independent-particle optics (14 atoms, 5×5×5 k-mesh, 1 k-point for the optics, 41 empty bands): 18 s on 4 vCPUs (AMD EPYC).", "Together these used 14 vCPU-minutes."]}}